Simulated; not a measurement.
{"material": "Pnma PtGe(011) on Pm-3n Mo₃Ga(111)", "family": "joints between two conductors", "design": {"substrate": "Mo3Ga", "film": "PtGe", "fit": 1}, "method": "One abrupt interface between two stoichiometric slabs in vacuum, at 0 K, with the film strained to the substrate. Indices are on the axes of each space group's standard setting. Each crystal was relaxed beforehand in r²SCAN+rVV10 in VASP. The learned potential PET-MAD ranked its faces and endings, and with D3 chose the arrangement, and but for magnetic metals and some other magnets set the film's thinning and inner displacements and each slab's far face, which DFT holds as they are. r²SCAN+rVV10 in our DFT code (PAW, 480 eV, dipole correction) relaxed up to 6 Å on each side of the interface, and the same atoms of each slab alone, for up to three pairs of endings. The values are those of the pair with the highest work of separation less the cost of its two cuts, which is the potential's less what the bare slabs gain in DFT.", "check_against_measurements": {"summary": "The works were compared with published values for 30 pairs. The 6 pairs of solid elements, whose values rest on estimated surface energies, were 0.27 J/m² off (root mean square), but the 24 of a metal on a carbide, nitride or boride, mostly measured as liquid drops and then raised by 28% (the median by which the solid metals' calculated surface energies exceed their liquids' measured surface tensions), were 1.3 J/m² too high on average, and their differences hardly beat predicting none (1.15 against 1.26 J/m²). The work functions of 41 faces, nearly all of elements, were 0.31 eV off, and 0.11 eV too low on average. Works between other compounds, and the distance, are unchecked. About a fifth of the library was added after this comparison: most of its magnets, ordered alloys and semimetals, every crystal of over 24 atoms, and those with Pr, Nd or a noble gas.", "properties": {"work of separation": {"bar": "missed, with an error in a change of 1.18 J/m², against a bar of 0.45 and 1.44 for predicting no change", "least_change_taken_as_resolved": "1.45 J/m²"}, "contact potential": {"bar": "missed, with an error in a change of 0.41 eV, against a bar of 0.30 and 0.82 for predicting no change", "least_change_taken_as_resolved": "0.45 eV"}}}, "warnings": ["Nothing tests how far the two crystals would react in time, or whether this interface could be grown. Other faces, endings or oxygen contents can give very different values."], "caution": "Some of these results are doubtful; see the notes after them.", "substrate": {"formula": "Mo3Ga", "space_group": "Pm-3n", "lattice_lengths_A": [4.935, 4.935, 4.935], "face": "(111)", "cells_in_the_ending": 1, "outer_planes_before_relaxing": "Mo₃, Ga at 0.7 Å, Mo₃ at 1.4 Å, Ga at 2.1 Å", "on_the_relaxed_bare_face": "each element's outermost atom lies at a depth of 0.0 Å for Mo and 0.5 Å for Ga", "bare_work_function_eV": 4.05}, "film": {"formula": "PtGe", "space_group": "Pnma", "lattice_lengths_A": [5.757, 3.713, 6.092], "face": "(011)", "cells_in_the_ending": 1, "outer_planes_before_relaxing": "Ge₂, Pt₂ at 0.9 Å, Pt₂ at 1.3 Å, Ge₂ at 2.1 Å", "on_the_relaxed_bare_face": "each element's outermost atom lies at a depth of 0.0 Å for Ge and 1.0 Å for Pt", "note": "The lattice lengths are the unstrained crystal's, and the bare levels the strained film's.", "bare_work_function_eV": 4.88}, "fit": "2 cells of PtGe(011) on 2 of Mo₃Ga(111), with [01-1] along [10-1], in 84.4 Å² and 136 atoms; the film is strained by +5.0% and −2.2% in the plane and −2.1% along its normal", "values": {"work_of_separation_J_per_m2": 3.75, "shortest_distance_across_A": 2.49, "contact_potential_eV": 0.83}, "standard_errors": {}, "definitions": {"work_of_separation_J_per_m2": "The energy to part the interface into two relaxed slabs, with the film still strained.", "shortest_distance_across_A": "The shortest distance between an atom of the substrate and one of the film.", "contact_potential_eV": "The film's work function less the substrate's, on the bare faces that join."}, "search": ["the learned potential PET-MAD, with D3's dispersion, relaxed 64 placings of 2 pairs of endings, and has a work of separation of 3.92 J/m² for this one", "Mo₃Ga ends, before relaxing and in one cell of its face, in Mo₃, Ga at 0.7 Å, Mo₃ at 1.4 Å, Ga at 2.1 Å", "PtGe ends, before relaxing and in one cell of its face, in Ge₂, Pt₂ at 0.9 Å, Pt₂ at 1.3 Å, Ge₂ at 2.1 Å"], "other_endings": ["in the same DFT with Mo₃Ga ending in Ga, Mo₃ at 0.7 Å, Ga at 1.4 Å, Mo₃ at 2.1 Å, which ranks 0.62 J/m² behind: contact potential +0.53 eV and work of separation 3.13 J/m², with a bare work function of 4.35 eV for Mo₃Ga and Ge–Mo nearest across (its joined cell's furthest atom, of Pt, moved 1.28 Å; less sure, for a rearranged joined cell)"], "bonding": "shortest distance across 2.49 Å (Ge–Mo, the film's atom first); contacts within 1.17 times their covalent radii and 0.7 Å of both atoms' shortest: Ge–Mo 22.5 per nm² at 2.49–3.07 Å, Pt–Ga 2.4 per nm² at 2.55–2.64 Å, Pt–Mo 23.7 per nm² at 2.73–3.25 Å", "structure": {"cell_A": [[6.979, 0.0, 0.0], [0.0, 12.089, 0.0], [0.0, 0.0, 38.4]], "symbols": "Ga Mo Mo Mo Ga Mo Mo Mo Ga Mo Mo Mo Ga Mo Mo Mo Ga Mo Mo Mo Ga Mo Mo Mo Ga Mo Mo Mo Ga Mo Mo Mo Ga Mo Mo Mo Ga Mo Mo Mo Ga Mo Mo Mo Ga Mo Mo Mo Ga Mo Mo Mo Ga Mo Mo Mo Ga Mo Mo Mo Ga Mo Mo Mo Ga Mo Mo Mo Ga Mo Mo Mo Ge Ge Pt Pt Pt Pt Ge Ge Ge Ge Pt Pt Pt Pt Ge Ge Ge Ge Pt Pt Pt Pt Ge Ge Ge Ge Pt Pt Pt Pt Ge Ge Ge Ge Pt Pt Pt Pt Ge Ge Ge Ge Pt Pt Pt Pt Ge Ge Ge Ge Pt Pt Pt Pt Ge Ge Ge Ge Pt Pt Pt Pt Ge Ge", "substrate_atoms": 72, "positions_from_the_learned_potential_A": [[0.0, 0.0, 7.04], [4.41, 3.4, 7.82], [1.83, 2.12, 7.82], [4.23, 0.52, 7.82], [6.98, 4.03, 8.39], [2.69, 4.47, 9.06], [5.26, 6.13, 9.06], [6.02, 1.49, 9.06], [3.49, 2.02, 9.94], [0.87, 5.53, 10.52], [5.25, 4.03, 10.52], [0.86, 2.53, 10.51], [0.0, 0.0, 11.21], [2.61, 0.48, 11.95], [5.26, 2.02, 11.95], [2.6, 3.54, 11.95], [0.0, 4.03, 12.65], [0.87, 1.51, 13.37], [5.23, -0.0, 13.37], [4.36, 4.53, 13.37], [3.48, 2.0, 14.06], [6.09, 2.5, 14.76], [1.76, 4.03, 14.77], [6.09, 5.58, 14.78], [6.97, 12.08, 15.49], [4.35, 3.52, 16.15], [1.72, 1.99, 16.18], [4.36, 0.48, 16.19], [6.92, 4.04, 16.82], [2.51, 4.51, 17.51], [1.74, 12.0, 17.58], [6.17, 1.57, 17.54], [3.41, 2.03, 18.24], [0.73, 5.55, 18.88], [5.25, 3.83, 19.02], [0.88, 2.75, 19.03], [3.49, 6.05, 7.04], [0.92, 9.44, 7.82], [5.32, 8.17, 7.82], [0.74, 6.56, 7.82], [3.49, 10.07, 8.39], [6.18, 10.52, 9.06], [1.77, 0.09, 9.06], [2.53, 7.53, 9.06], [0.0, 8.06, 9.94], [4.36, 11.57, 10.52], [1.76, 10.08, 10.52], [4.35, 8.58, 10.51], [3.49, 6.05, 11.21], [6.1, 6.52, 11.95], [1.77, 8.07, 11.95], [6.09, 9.59, 11.95], [3.49, 10.07, 12.65], [4.36, 7.56, 13.37], [1.74, 6.04, 13.37], [0.87, 10.58, 13.37], [0.0, 8.07, 14.07], [2.62, 8.56, 14.8], [5.25, 10.07, 14.8], [2.61, 11.58, 14.79], [3.49, 6.08, 15.52], [0.89, 9.59, 16.2], [5.22, 8.06, 16.22], [0.9, 6.56, 16.19], [3.51, 10.05, 16.91], [6.12, 10.66, 17.65], [5.17, 5.96, 17.68], [2.69, 7.62, 17.75], [0.0, 8.09, 18.19], [4.24, 11.59, 18.95], [1.91, 9.75, 19.12], [4.59, 8.93, 19.18], [3.45, 9.53, 31.36], [6.94, 8.62, 31.36], [2.06, 7.57, 30.51], [5.56, 10.58, 30.51], [4.89, 7.66, 30.23], [1.4, 4.46, 30.23], [3.48, 5.69, 29.55], [6.97, 6.42, 29.55], [5.16, 9.43, 28.36], [1.67, 8.72, 28.36], [3.72, 7.53, 27.51], [0.24, 10.61, 27.51], [6.61, 7.54, 27.27], [3.13, 4.57, 27.26], [5.2, 5.66, 26.35], [1.7, 6.45, 26.36], [0.0, 9.47, 25.32], [3.51, 8.68, 25.32], [5.59, 7.61, 24.38], [2.05, 10.54, 24.41], [1.49, 7.59, 24.03], [4.97, 4.58, 24.21], [0.11, 5.65, 23.32], [3.56, 6.48, 23.2], [1.51, 9.56, 22.17], [5.06, 8.73, 22.16], [0.02, 8.23, 20.71], [3.63, 10.62, 21.44], [2.89, 7.75, 21.07], [6.92, 4.33, 21.22], [3.18, 5.75, 19.61], [5.7, 6.26, 20.3], [3.45, 3.48, 31.36], [6.94, 2.58, 31.36], [2.06, 1.53, 30.51], [5.56, 4.53, 30.51], [4.89, 1.61, 30.23], [1.4, 10.5, 30.23], [3.48, 11.74, 29.55], [6.97, 0.37, 29.55], [5.16, 3.38, 28.36], [1.67, 2.68, 28.36], [3.72, 1.48, 27.51], [0.24, 4.57, 27.51], [6.61, 1.49, 27.27], [3.13, 10.62, 27.26], [5.2, 11.7, 26.35], [1.7, 0.41, 26.36], [0.0, 3.43, 25.32], [3.51, 2.63, 25.32], [5.59, 1.47, 24.55], [2.11, 4.56, 24.57], [1.51, 1.51, 24.19], [4.95, 10.6, 24.07], [0.03, 11.74, 23.19], [3.55, 0.45, 23.15], [2.02, 3.58, 22.24], [5.4, 2.64, 22.39], [0.63, 1.62, 21.58], [4.14, 4.63, 21.55], [3.51, 1.86, 20.89], [6.49, 10.94, 20.77], [1.85, 0.03, 20.17], [5.8, 1.16, 20.01]], "relaxed_positions_A": [[0.0, 0.0, 7.04], [4.41, 3.4, 7.82], [1.83, 2.12, 7.82], [4.23, 0.52, 7.82], [6.98, 4.03, 8.39], [2.69, 4.47, 9.06], [5.26, 6.13, 9.06], [6.02, 1.49, 9.06], [3.49, 2.02, 9.94], [0.87, 5.53, 10.52], [5.25, 4.03, 10.52], [0.86, 2.53, 10.51], [0.0, 0.0, 11.21], [2.61, 0.48, 11.95], [5.26, 2.02, 11.95], [2.6, 3.54, 11.95], [0.0, 4.03, 12.65], [0.87, 1.51, 13.37], [5.23, 0.0, 13.37], [4.36, 4.53, 13.37], [3.48, 2.0, 14.07], [6.09, 2.51, 14.77], [1.75, 4.03, 14.77], [6.07, 5.56, 14.8], [6.97, 12.09, 15.48], [4.35, 3.5, 16.18], [1.72, 2.0, 16.21], [4.34, 0.5, 16.22], [6.92, 4.05, 16.85], [2.49, 4.5, 17.52], [1.73, 11.98, 17.6], [6.17, 1.56, 17.57], [3.4, 2.04, 18.29], [0.75, 5.6, 18.92], [5.26, 3.83, 19.05], [0.85, 2.7, 19.08], [3.49, 6.05, 7.04], [0.92, 9.44, 7.82], [5.32, 8.17, 7.82], [0.74, 6.56, 7.82], [3.49, 10.07, 8.39], [6.18, 10.52, 9.06], [1.77, 0.09, 9.06], [2.53, 7.53, 9.06], [0.0, 8.06, 9.94], [4.36, 11.57, 10.52], [1.76, 10.08, 10.52], [4.35, 8.58, 10.51], [3.49, 6.05, 11.21], [6.1, 6.52, 11.95], [1.77, 8.07, 11.95], [6.09, 9.59, 11.95], [3.49, 10.07, 12.65], [4.36, 7.56, 13.37], [1.74, 6.04, 13.37], [0.87, 10.58, 13.37], [-0.0, 8.07, 14.08], [2.62, 8.56, 14.8], [5.25, 10.08, 14.82], [2.61, 11.57, 14.82], [3.48, 6.06, 15.53], [0.9, 9.58, 16.22], [5.23, 8.06, 16.25], [0.89, 6.58, 16.21], [3.51, 10.04, 16.93], [6.13, 10.64, 17.64], [5.15, 5.95, 17.69], [2.67, 7.59, 17.79], [0.01, 8.1, 18.25], [4.26, 11.59, 18.98], [1.92, 9.76, 19.17], [4.66, 8.99, 19.23], [3.47, 9.55, 31.41], [6.95, 8.65, 31.42], [2.08, 7.6, 30.57], [5.57, 10.6, 30.57], [4.9, 7.68, 30.28], [1.41, 4.48, 30.29], [3.49, 5.72, 29.6], [6.98, 6.44, 29.6], [5.17, 9.46, 28.41], [1.68, 8.75, 28.42], [3.73, 7.56, 27.56], [0.25, 10.64, 27.56], [6.62, 7.56, 27.32], [3.14, 4.6, 27.31], [5.21, 5.68, 26.41], [1.71, 6.48, 26.41], [0.01, 9.5, 25.38], [3.52, 8.7, 25.37], [5.56, 7.65, 24.4], [2.06, 10.56, 24.43], [1.48, 7.6, 24.14], [5.01, 4.62, 24.25], [0.13, 5.71, 23.32], [3.53, 6.5, 23.23], [1.57, 9.47, 22.21], [5.1, 8.78, 22.17], [0.07, 8.14, 20.8], [3.61, 10.62, 21.48], [2.98, 7.71, 20.97], [6.93, 4.38, 21.23], [3.19, 5.65, 19.62], [5.62, 6.27, 20.3], [3.47, 3.51, 31.41], [6.95, 2.61, 31.42], [2.08, 1.55, 30.57], [5.57, 4.56, 30.57], [4.9, 1.64, 30.28], [1.41, 10.53, 30.29], [3.49, 11.76, 29.6], [6.98, 0.4, 29.6], [5.17, 3.41, 28.41], [1.68, 2.7, 28.42], [3.73, 1.51, 27.56], [0.25, 4.59, 27.56], [6.62, 1.52, 27.32], [3.14, 10.64, 27.31], [5.21, 11.73, 26.41], [1.71, 0.43, 26.41], [0.01, 3.45, 25.38], [3.52, 2.66, 25.37], [5.6, 1.5, 24.6], [2.11, 4.57, 24.58], [1.54, 1.51, 24.23], [4.96, 10.63, 24.12], [0.04, 11.74, 23.21], [3.57, 0.46, 23.2], [2.01, 3.59, 22.25], [5.43, 2.66, 22.42], [0.63, 1.62, 21.63], [4.13, 4.61, 21.6], [3.53, 1.81, 20.92], [6.44, 10.84, 20.72], [1.82, 0.04, 20.18], [5.82, 1.12, 20.05]], "largest_force_eV_per_A": 0.058}, "notes_on_the_results": {"warnings": ["The joined cell has rearranged, moving an atom of Ge in PtGe by 1.3 Å, and another search could end elsewhere.", "The crystals have begun to react or mix, and the values include that. These atoms have lost at least half of their shortest bonds to their own crystal, and are bonded to the other: 1 Ge of PtGe (from Pt to Mo)."]}, "run_times": ["structure search with the learned potential PET-MAD and D3 (136 atoms): 379 s on 16 vCPUs (AMD EPYC).", "r²SCAN+rVV10 relaxation of a slab in our DFT code, 5 runs (64 to 136 atoms): 92 to 694 s each on 16 vCPUs (Intel Xeon).", "r²SCAN+rVV10 single point of a slab in our DFT code, 2 runs (136 atoms): 274 to 489 s each on 60 vCPUs (AMD EPYC, Intel Xeon).", "r²SCAN+rVV10 single point of a slab in our DFT code, 3 runs (64 to 72 atoms): 201 to 303 s each on 16 vCPUs (Intel Xeon)."]}